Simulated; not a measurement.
{"formula": "GeSiSe3", "space_group": "C2/m", "property": "point defect", "of": {"defect": "P on Si's site"}, "method": {"name": "HSE06 supercell at one k-point, with the atoms held where r²SCAN+rVV10 left them after a search in PBEsol, and corrected for its size", "program": "VASP 6.6.1, with our DFT code for the band gap and the permittivities, and pydefect 0.10.1 for the correction"}, "notes": ["Charges from +1 to −1 were calculated, in a supercell of 50 atoms whose images lie 10.9 Å apart. There, at one mean-value k-point, away from Γ, VASP relaxed eleven defect structures with PBEsol, and then, with r²SCAN+rVV10, the best at each charge that the defect held. A relaxation stops, often at its first step in the second functional, once it is predicted to gain under 4 meV more in the first or 8 meV in the second, and that gain is counted. One that runs out of steps may have up to 50 meV left. The size correction (after Kumagai and Oba) uses a static permittivity of 7.3 to 11.8 by axis.", "Only the nearest neighbours are listed, so longer bonds may be left out."], "caution": "The crystal's structure or ground state is in some doubt; see the notes after the results.", "structure": {"cell": {"a": 11.943, "b": 3.627, "c": 11.646, "beta": 91.08}, "sites": [["Ge", "4i", 0.101, 0, 0.1245], ["Si", "4i", 0.3911, 0, 0.296], ["Se", "4i", 0.1478, 0, 0.5868], ["Se", "4i", 0.312, 0, 0.1205], ["Se", "4i", 0.4155, 0, 0.7193]], "relaxed_in": "r²SCAN+rVV10", "starting_structure": "a calculated one from the Alexandria database"}, "values": {"host_band_gap_eV": 1.54, "stable_charges": [1, -1], "transition_levels": [{"charges": "+1/-1", "above_valence_band_eV": 0.64, "below_conduction_band_eV": 0.9}]}, "ground_state": {"method": "r²SCAN+rVV10", "program": "our DFT code", "energy_above_hull_meV_per_atom": 63, "magnetic_order": "none"}, "notes_on_the_results": {"notes": ["VASP then ran HSE06 on three of the defect's structures and on the perfect cell, with the atoms held. Those are the states that were stable in r²SCAN or might become so, and the hybrid hasn't tested any other charge. The valence-band top is the perfect cell's highest level, moved by r²SCAN's step from its k-point to the true top, and the gap of 1.5 eV is HSE06's by our DFT code.", "As the Fermi level rises through the gap, the defect's charge goes from +1 to −1. (+1/−1) lies 0.64 eV above the valence-band top and 0.90 eV below the conduction-band bottom. It takes more than one electron at once (negative U), and there the charge 0 lies 0.18 eV higher.", "Counting from the valence-band top, the study from r²SCAN+rVV10's energies, in the same gap, has (+1/−1) at 0.58 eV.", "At a charge of +1, it has 4 Se at 2.18 to 2.28 Å, where Si had 4 Se at 2.24 to 2.32 Å. At a charge of −1, it has 3 Se at 2.35 to 2.38 Å, where Si had 4 Se at 2.24 to 2.32 Å (of which 1 Se is now 2.97 Å away), and lies 0.3 Å off the site, and one Ge atom has moved 1.3 Å off its site.", "The remaining notes are on the crystal's structure and ground state.", "At its size, the gap in r²SCAN+rVV10 is typically 20 to 40% too narrow, by our tests, and can be under half the real one."], "on_the_method": {"known_error": "Twenty donors' levels were 0.13 eV from measured ones on average, but the eight deeper than 0.1 eV were 0.3 off and the worst 1.2."}}, "run_times": {"this_property": ["Our DFT code, r²SCAN single point, 2 runs (10 atoms): 9 s (48 k-points) and 18 s (160 k-points) on 4 vCPUs (Intel Xeon 6975P-C).", "Our DFT code, r²SCAN single point with band energies, 3 runs (10 atoms, 48 k-points): from 9 s (bands at 10 k-points) to 17 s (bands at 31 k-points) on 4 vCPUs (Intel Xeon), summing to 42 s.", "Our DFT code, HSE06 single point with band energies (10 atoms, 96 k-points, bands at 2 k-points): 35 min on 16 vCPUs (AMD EPYC).", "Our DFT code, r²SCAN single point with band energies (10 atoms, 96 k-points, bands at 4 k-points): 15 s on 4 vCPUs (AMD EPYC).", "Our DFT code, r²SCAN DFPT Γ-point phonons, permittivity and Born charges with their ground state (10 atoms, 96 k-points, 324-point k-mesh for the density and further k-points of its own for the field's response): 1.9 min on 16 vCPUs (AMD EPYC).", "pydefect, finite-size charge corrections, 12 runs: 2 to 3 s each on 4 vCPUs (AMD EPYC), summing to 30 s.", "Its runs, timed or not, include those on the perfect crystal, and the semilocal search for the defect's structures."]}}